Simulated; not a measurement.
{"formula": "NiTeSe2", "space_group": "P2_1", "property": "electric field gradients and quadrupole couplings", "method": {"name": "r²SCAN+rVV10", "program": "our DFT code", "known_error": "In our tests on 74 crystals, 83 quadrupole couplings of various elements lay typically 10% from the measured ones, and within 25% four times in five, though small ones can be far off."}, "notes": ["The gradients are for atoms at rest. Vzz is the tensor's principal value of largest size. A coupling is the size of eQVzz/h, for the isotope's tabulated quadrupole moment Q (Stone, IAEA, INDC(NDS)-0833, 2021). A site's number counts its element's sites in the structure's order.", "Spin–orbit coupling is left out, which can move the gradients at and beside Te. In our tests it moved some heavy elements' by next to nothing, and Bi's in Bi₂Se₃ by over half.", "The gradient at Ni is less sure than the known error says. In our repeats of gradients over 0.3 × 10²¹ V/m² that passed our other checks, our DFT code's and VASP's sizes differed by over a quarter at 17 of 48 sites of Ni and 12 of 44 of Ir, against 4% of all others.", "The remaining notes are on the crystal's structure and ground state.", "Without spin–orbit coupling, a narrow gap in r²SCAN+rVV10 of a compound of Sb, Te, Hg or Tl can be too wide as well as too narrow."], "caution": "Some of these results are doubtful; see the notes after them.", "structure": {"cell": {"a": 4.519, "b": 6.06, "c": 7.27, "beta": 110.92}, "sites": [["Ni", "2a", 0.0899, 0, 0.3342], ["Te", "2a", 0.2104, 0.6532, 0.2095], ["Se", "2a", 0.135, 0.3494, 0.4635], ["Se", "2a", 0.3059, 0.1011, 0.097]], "relaxed_in": "r²SCAN+rVV10", "starting_structure": "a calculated one from the Alexandria database"}, "values": {"sites": {"Ni": {"Vzz_1e21_V_per_m2": -11.3, "asymmetry": 0.06, "Vzz_axis": "at 86° to its shortest bond (to Se)", "isotope": "61Ni", "quadrupole_coupling_size_MHz": 44.1, "highest_NQR_line_MHz": 22.1}, "Te": {"Vzz_1e21_V_per_m2": -60.3, "asymmetry": 0.25}, "Se1": {"Vzz_1e21_V_per_m2": 23.0, "asymmetry": 0.84}, "Se2": {"Vzz_1e21_V_per_m2": 31.2, "asymmetry": 0.88}}}, "ground_state": {"method": "r²SCAN+rVV10", "program": "our DFT code", "energy_above_hull_meV_per_atom": 113, "magnetic_order": "none"}, "notes_on_the_results": {"notes": ["Among the atoms of Ni, Vzz lies along 2 different directions.", "By Löwdin's projections, Ni's d orbitals hold 8.87 electrons, and dxy + dx²−y² − (dxz + dyz)/2 − dz² is −0.63, with z along the axis of Vzz. These counts move charge from anions to cations, so they compare only between sites with like neighbours, and to about 0.03 electron. A positive imbalance makes Vzz more positive, but uneven p orbitals, which aren't counted, often outweigh it.", "Where the asymmetry is near 1, Vzz's sign and axis say little."]}, "run_times": {"this_property": ["Our DFT code, r²SCAN+rVV10 single point with electric field gradients (8 atoms, 192 k-points): 92 s on 4 vCPUs (Intel Xeon).", "Our DFT code, r²SCAN+rVV10 single point (8 atoms, 192 k-points): 73 s on 4 vCPUs (Intel Xeon).", "Together these used 11 vCPU-minutes."]}}